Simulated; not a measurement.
{"formula": "Sc5HfIn4", "space_group": "P4/mmm", "property": "a calculation that gave no result", "of": {"calculation": "magnetocrystalline anisotropy", "settings": {"functional": "r2SCAN", "self-consistent": false}}, "method": {"name": "magnetocrystalline anisotropy, for the crystal as relaxed in r²SCAN", "program": "dft"}, "notes": ["The remaining notes are on the crystal's structure and ground state.", "r²SCAN can give a metal moments that are too large, or that the real one lacks, and can choose the wrong order."], "caution": "The crystal's structure or ground state is in some doubt; see the notes after the results.", "structure": {"cell": {"a": 3.18, "c": 22.225}, "sites": [["Sc", "1a", 0, 0, 0], ["Sc", "2g", 0, 0, 0.1989], ["Sc", "2g", 0, 0, 0.398], ["Hf", "1d", 0.5, 0.5, 0.5], ["In", "2h", 0.5, 0.5, 0.0989], ["In", "2h", 0.5, 0.5, 0.2961]], "relaxed_in": "r²SCAN", "starting_structure": "a calculated one from the Alexandria database"}, "ground_state": {"method": "r²SCAN", "program": "dft", "energy_above_hull_meV_per_atom": 39, "magnetic_order": "antiferromagnetic", "kind_of_order_is_decided_in_this_method": false}, "notes_on_the_results": {"notes": ["The anisotropy is not settled, since the spins' response to spin–orbit coupling could not be solved.", "The remaining notes are on the crystal's structure and ground state.", "The magnetic order is undecided, since the lowest states are too close to rank with confidence."]}, "run_times": {"this_calculation": ["r²SCAN single point with force-theorem magnetic anisotropy, stopped by an error (20 atoms, 144 k-points, spin-polarised): 1.8 min on 16 vCPUs (AMD EPYC)."]}}